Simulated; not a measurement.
{"formula": "BaMoF7", "space_group": "P2_1/c", "property": "relaxed structure and formation energy", "method": {"name": "r²SCAN+U (U = 2.7 eV on Mo)", "program": "dft", "known_error": "On oxides and halides with a U in our tests, it missed measured formation enthalpies by 0.03 eV per atom and volumes by 1% on average. Its competing phases and elements may have used any of our builds. Put on one zero, their energies agreed within 0.13 meV per atom in nine of ten, but about one magnetic run in fifty ended in another state."}, "notes": ["A learned potential took the relaxation's first steps, and DFT finished it. No distortion of lower symmetry was looked for, except any that an order of spins or orbitals brings, so the crystal may be unstable against one.", "The hull is built from a list of measured and predicted phases of these elements, in the same method. Most of those were relaxed by a learned potential and then loosely by DFT, which in a few left the potential's cell as it was.", "The energies of the metals with a U, and of O₂, F₂ and Cl₂, each have a shift that is fitted to measured formation enthalpies.", "In our tests on fluorides of Cr and Co, the method favoured the metal's higher valence by about 0.2 eV per metal atom, which bears on the energy above the hull.", "A label such as F1 counts that element's sites, in the structure's order.", "The formation energy is relative to bcc Ba, Mo's fitted energy and F₂'s fitted energy.", "The relaxed crystal is itself among the listed phases, one from the Materials Project.", "The gap in r²SCAN+U may be too narrow, but a U on Mo or W can also open a gap in a crystal that is really a metal.", "r²SCAN+U can choose the wrong magnetic order, or give one to a crystal that really has none.", "A U can give moments to a compound with one d electron that really has none, as it does the metal SrVO₃, and VO₂, whose ions really pair."], "caution": "Some of these results are doubtful; see the notes after them.", "values": {"formation_energy_eV_per_atom": -3.152, "energy_above_hull_meV_per_atom": 81, "band_gap_eV": 1.82, "gap_is_direct": true, "least_direct_gap_eV": 1.82, "density_g_per_cm3": 4.42, "volume_Å3_per_atom": 15.28, "magnetic_order": "ferromagnetic", "kind_of_order_is_decided_in_this_method": false, "net_moment_μB_per_formula_unit": 1.0, "dimensions_of_bonding": 3, "is_polar": false, "nearest_neighbours_Å": {"Mo–F": 1.85, "Ba–F": 2.44}, "neighbours": {"Ba": "11 F (2 at 2.44 to 2.45 and 9 at 2.82 to 3.22 Å, the nearest two 70° apart) [1 more F at 3.38 Å]", "Mo": "6 F at 1.85 to 1.92 Å [MoF₆ octahedron, angles 85 to 98°]", "F1, F6 and F7": "1 Mo at 1.88 to 1.92 Å and 2 Ba at 2.82 to 3.12 Å", "F2": "2 Ba at 2.44 and 2.45 Å (110° apart)", "F3": "1 Mo at 1.87 Å and 1 Ba at 2.96 Å", "F4": "1 Mo at 1.92 Å and 2 Ba at 2.84 and 3.22 Å", "F5": "1 Mo at 1.85 Å"}, "shortest_distances_of_other_pairs_Å": {"Ba–Mo": 3.98}, "lowest_mixture_of_other_formulas": [{"formula": "BaMoF6", "space_group": "R-3m", "share_of_atoms": 0.444, "formation_energy_eV_per_atom": -3.359, "structure_is_by_analogy": true}, {"formula": "MoF6", "space_group": "Pnma", "share_of_atoms": 0.389, "formation_energy_eV_per_atom": -2.567, "structure_is_from": "the Materials Project"}, {"formula": "BaF2", "space_group": "Fm-3m", "share_of_atoms": 0.167, "formation_energy_eV_per_atom": -4.197, "structure_is_from": "the Materials Project"}], "energy_above_that_mixture_meV_per_atom": 39}, "structure": {"cell": {"a": 5.437, "b": 9.92, "c": 10.207, "beta": 92.18}, "sites": [["Ba", "4e", 0.1938, 0.1719, 0.0075], ["Mo", "4e", 0.3323, 0.6038, 0.1848], ["F", "4e", 0.0525, 0.6943, 0.2411], ["F", "4e", 0.1134, 0.54, 0.6187], ["F", "4e", 0.179, 0.0552, 0.6254], ["F", "4e", 0.2702, 0.6971, 0.022], ["F", "4e", 0.3805, 0.0332, 0.3776], ["F", "4e", 0.3853, 0.5426, 0.3621], ["F", "4e", 0.4668, 0.2454, 0.7622]], "relaxed_in": "r²SCAN+U (U = 2.7 eV on Mo)", "before_relaxation": {"source": "a calculated one from the Materials Project", "space_group": "P2_1/c", "cell": {"a": 5.381, "b": 9.918, "c": 10.2, "beta": 91.62}, "sites": [["Ba", "4e", 0.1999, 0.1731, 0.0079], ["Mo", "4e", 0.3286, 0.6046, 0.1837], ["F", "4e", 0.0412, 0.693, 0.2387], ["F", "4e", 0.121, 0.544, 0.6183], ["F", "4e", 0.1791, 0.0566, 0.6266], ["F", "4e", 0.2678, 0.6945, 0.0188], ["F", "4e", 0.3774, 0.0355, 0.3779], ["F", "4e", 0.3805, 0.5458, 0.3616], ["F", "4e", 0.4752, 0.2418, 0.7648]]}}, "notes_on_the_results": {"notes": ["The lowest orders that were compared lie within 1 meV per magnetic atom of each other, so in this method the crystal would order only below about 10 K, if at all, unless other pairs of spins couple more strongly.", "Through its 11 F, Ba shares edges with 4 Ba and 3 Mo, and corners with 2 Ba and 3 Mo. Through its 6 F, Mo shares edges with 3 Ba, and corners with 3 Ba.", "The crystal lies 81 meV per atom above another structure of this formula, one built by analogy with a form of SrTaF₇, in space group P2_1/m. That structure has a formation energy of −3.233 eV per atom and 14.4 Å³ per atom, and is listed with 18 atoms in its primitive cell. On its own mesh of k-points, that structure's gap is 1.6 eV in r²SCAN+U (a full calculation may find another magnetic order, and a gap that differs by about 1 eV).", "The magnetic order is undecided, since the lowest states are too close to rank with confidence.", "Occupations of the d shells' natural orbitals, out of 1 for each spin, with U = 2.7 eV on Mo: Mo, majority 0.97, 0.35, 0.33, 0.28 × 2 and minority 0.33, 0.32, 0.25 × 2, 0.20.", "The electrons with a U may settle in several states, and this is the lowest that a search found in this cell.", "The band gap is direct, at the zone-boundary point k = (0.5, 0, 0). Both edges of the gap belong to the majority spin. Here k is in the reciprocal axes of the conventional cell."]}, "run_times": {"relaxation_and_ground_state": ["The learned potential PET-MAD, first guess at the structure, which DFT may not use (36 atoms): 15 s on 4 vCPUs (AMD EPYC).", "r²SCAN+U single point, 23 runs (spin-polarised): from 8 s (36 atoms, 16 k-points, light settings) to 86 s (36 atoms, 72 k-points) on 16 vCPUs (AMD EPYC), summing to 7.8 min.", "r²SCAN+U single point (36 atoms, 12 k-points, light settings): 16 s on 4 vCPUs (AMD EPYC).", "r²SCAN+U search for the lowest filling of the orbitals, 2 runs (36 atoms, 4 k-points, spin-polarised, light settings): 28 s to 7.7 min each on 4 vCPUs (AMD EPYC).", "r²SCAN+U relaxation (36 atoms, 20 k-points, spin-polarised, 8 steps): 38 s on 16 vCPUs (AMD EPYC).", "r²SCAN+U single point with band energies, 2 runs (36 atoms, 72 k-points, spin-polarised): 53 s (bands at 32 k-points) and 65 s (bands at 68 k-points) on 16 vCPUs (AMD EPYC).", "Together these used 3.4 vCPU-hours."]}}